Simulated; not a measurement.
{"series": "on GaN(0001), with OH on three in four of the top Ga atoms and H₂O on the rest: HfL₄ binds at O–H and loses L as HL", "what_changes": "the ligand L", "about": "These values are gathered from the members' own records, and the series may have further members that aren't given here. A pair of members is compared in the methods that have both. The methods disagree on it if two put it in opposite orders, each by more than any stated margin, and it's otherwise too close to tell if one is within that margin. Signs are counted likewise. A percentage is null where the mean size is within the margin. Agreement between methods doesn't show that they're right.", "quantities": [{"quantity": "the adsorption energy, in eV", "methods_and_checks": ["Plane-wave PAW DFT on slabs in the DFT code, with no zero-point terms. A learned potential proposed the structures, r²SCAN+rVV10 converged them, and any other method is a single point on those. This sort of step missed our check against measurements. Against 4 measured apparent activation energies, of silanes with silica's OH and of water with Al–CH₃, with zero-point terms added, r²SCAN+rVV10 was off by 0.27 eV on average (31% of their mean size), and too low in 2. On the same structures the error was 0.26 eV (30%) in HSE06-D3(BJ), 0.28 eV (33%) in rev-vdW-DF2, 0.48 eV (56%) in RPBE. Of 5 differences over 0.3 eV between those cases, r²SCAN+rVV10 had the right sign in 3, and was off by 0.45 eV (55%) on average. One reference was measured in supercritical CO₂, and one is our slope through two measured rates. No barrier of a metal precursor, or on a nitride, was checked. As a rough test of energies, one molecule's ligand exchanges in r²SCAN+rVV10 released this share of a whole cycle's measured heat, which includes the film's condensation: 72% for Al₂O₃. RPBE has no dispersion term, so can put a state that dispersion binds, as it does a large adsorbed molecule, far too high. The methods' agreement is therefore also counted without it."], "members": [{"member": "Cl", "note": "Its own record lists a doubt. In its adsorbed state a bond of the surface's own has already changed.", "r²SCAN+rVV10": -2.25, "HSE06-D3(BJ)": -2.41, "rev-vdW-DF2": -1.8, "RPBE": -0.14, "ωB97M-V": -2.4}, {"member": "NMe₂", "note": "Its own record lists a doubt.", "r²SCAN+rVV10": -1.17, "HSE06-D3(BJ)": -1.09, "rev-vdW-DF2": -0.86, "RPBE": 1.39}], "agreement": {"margin": 0.03, "all methods but RPBE": {"on_each_member's_sign": {"agree": 2, "disagree": 0}, "on_each_pair's_order": {"agree": 1, "disagree": 0}}, "all methods": {"on_each_member's_sign": {"agree": 1, "disagree": 1}, "on_each_pair's_order": {"agree": 1, "disagree": 0}}, "HSE06-D3(BJ) against r²SCAN+rVV10": {"on_each_member's_sign": {"agree": 2, "disagree": 0}, "on_each_pair's_order": {"agree": 1, "disagree": 0}, "mean_difference": -0.04, "mean_absolute_difference_as_percent_of_the_mean_size": 7.0, "mean_absolute_difference_in_changes_between_members_as_percent_of_their_mean_size": 22.2}, "rev-vdW-DF2 against r²SCAN+rVV10": {"on_each_member's_sign": {"agree": 2, "disagree": 0}, "on_each_pair's_order": {"agree": 1, "disagree": 0}, "mean_difference": 0.38, "mean_absolute_difference_as_percent_of_the_mean_size": 22.2, "mean_absolute_difference_in_changes_between_members_as_percent_of_their_mean_size": 13.0}, "RPBE against r²SCAN+rVV10": {"on_each_member's_sign": {"agree": 1, "disagree": 1}, "on_each_pair's_order": {"agree": 1, "disagree": 0}, "mean_difference": 2.33, "mean_absolute_difference_as_percent_of_the_mean_size": 136.5, "mean_absolute_difference_in_changes_between_members_as_percent_of_their_mean_size": 41.7}}}]}